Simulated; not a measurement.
{"formula": "Cs6O(AsO4)Br", "space_group": "F-43m", "property": "effective masses", "method": {"name": "r²SCAN+rVV10 without spin–orbit coupling or phonons, as the bare bands' conductivity masses, averaged over each edge's carriers at 300 K", "program": "The DFT code and BoltzTraP2 26.3.1", "known_error": "We have no test on bands as narrow as its holes', whose masses depend strongly on the functional, and whose real carriers often hop as small polarons, while in our tests the electrons' masses of 12 semiconductors were 8% off HSE06's."}, "notes": ["The distance to the next band is the least at one k-point, among the states within 0.1 eV of the edge.", "The remaining notes are on the crystal's structure and ground state.", "The gap in r²SCAN+rVV10 is typically 20 to 30% too narrow, by our tests."], "structure": {"cell": {"a": 11.579}, "sites": [["Cs", "24f", 0.2415, 0, 0], ["As", "4c", 0.25, 0.25, 0.25], ["O", "4a", 0, 0, 0], ["O", "16e", 0.3347, 0.3347, 0.3347], ["Br", "4d", 0.75, 0.75, 0.75]], "relaxed_in": "r²SCAN+rVV10", "starting_structure": "a calculated one, made by putting other elements into a structure from the Materials Project or the Crystallography Open Database and relaxing it with the learned potential PET-OMat"}, "values": {"electron_mass_mₑ": 0.4, "electron_density_of_states_mass_mₑ": 0.4, "effective_density_of_conduction_states_at_300_K_per_cm3": 6.3e+18, "conduction_bottom_at": "Γ", "distance_to_the_next_conduction_band_eV": 0.86, "hole_mass_mₑ": 9.9, "hole_density_of_states_mass_mₑ": 25, "effective_density_of_valence_states_at_300_K_per_cm3": 3.1e+21, "valence_top_at": "L", "distance_to_the_next_valence_band_eV": 0.0}, "ground_state": {"method": "r²SCAN+rVV10", "program": "dft", "energy_above_hull_meV_per_atom": 54, "magnetic_order": "none"}, "notes_on_the_results": {"notes": ["Two bands meet at the valence top, to within 5 meV."]}, "run_times": {"this_property": ["r²SCAN+rVV10 single point with band energies, 3 runs (13 atoms, 3×3×3 k-mesh): from 9 s (bands at 1 k-point) to 13 s (bands at 10 k-points) on 4 vCPUs (Intel Xeon), summing to 34 s.", "r²SCAN+rVV10 single point with band energies, 4 runs (13 atoms, 3×3×3 k-mesh): from 15 s (bands at 69 k-points) to 52 s (bands at 320 k-points) on 16 vCPUs, summing to 1.7 min.", "BoltzTraP2, band interpolation and Boltzmann transport (13 atoms, 4 bands, 148 irreducible k-points): 5 s on 4 vCPUs (Intel Xeon).", "Together these used 30 vCPU-minutes."]}}